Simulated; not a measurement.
{"formula": "La3YO6", "space_group": "R-3", "property": "point defect", "of": {"defect": "interstitial La"}, "method": {"name": "DD-RSH-CAM supercell at one k-point, with the atoms held where r²SCAN left them after a search in PBEsol, and corrected for its size", "program": "VASP 6.6.1, with our DFT code for the band gap and the permittivities, and pydefect 0.10.1 for the correction", "known_error": "This sort of defect wasn't checked systematically, but donors' levels deeper than 0.1 eV were 0.4 eV from measured ones on average, and anion vacancies' 0.2 eV."}, "notes": ["Charges from +3 to −3 were calculated, in a supercell of 60 atoms whose images lie 10.1 Å apart. There, at one mean-value k-point, away from Γ, VASP relaxed 24 defect structures with PBEsol, and then, with r²SCAN, the best at each charge that the defect held. A relaxation stops, often at its first step in the second functional, once it is predicted to gain under 4 meV more in the first or 8 meV in the second, and that gain is counted. One that runs out of steps may have up to 50 meV left. The size correction (after Kumagai and Oba) uses a static permittivity of 14.9 to 16.6 by axis.", "Where La has a partly filled d or f shell, its levels are less sure, since its structures and spins come from semilocal functionals, and a hybrid too can misplace such a shell. Much of the conduction-band bottom lies on La, whose 4f levels r²SCAN misplaces, so the defect's levels are less sure than usual.", "Each charge's spin was chosen at a k-point that splits degenerate levels, and in PBEsol unless another came close there, so a higher one may be the true one. Only its likeliest places were calculated, so a lower one may have been missed. Only the nearest neighbours are listed, so longer bonds may be left out.", "In our tests on nine oxides of Zn, Cd or main-group metals, DD-RSH-CAM's gap was always wider than the measured one, by 0.7 eV on average. So this gap may be too wide, and levels may lie nearer one edge or both than is given.", "The remaining notes are on the crystal's structure and ground state.", "The gap in r²SCAN is typically 20 to 30% too narrow, by our tests."], "caution": "Some of these results are doubtful; see the notes after them.", "values": {"host_band_gap_eV": 6.7, "stable_charges": null, "transition_levels": [{"charges": "+3/+2", "above_valence_band_eV": null, "below_conduction_band_eV": null}, {"charges": "+2/+1", "above_valence_band_eV": null, "below_conduction_band_eV": null}, {"charges": "+1/0", "above_valence_band_eV": null, "below_conduction_band_eV": null}, {"charges": "0/-1", "above_valence_band_eV": null, "below_conduction_band_eV": null}, {"charges": "-1/-2", "above_valence_band_eV": null, "below_conduction_band_eV": null}]}, "structure": {"cell": {"a": 10.145, "c": 11.787}, "sites": [["La", "18f", 0.0384, 0.2661, 0.2089], ["Y", "3a", 0, 0, 0], ["Y", "3b", 0, 0, 0.5], ["O", "18f", 0.0274, 0.1845, 0.8776], ["O", "18f", 0.0303, 0.2121, 0.4056]], "relaxed_in": "r²SCAN", "starting_structure": "a calculated one from the Alexandria database"}, "ground_state": {"method": "r²SCAN", "program": "our DFT code", "energy_above_hull_meV_per_atom": 4, "magnetic_order": "none"}, "notes_on_the_results": {"notes": ["VASP then ran DD-RSH-CAM on eight of the defect's structures and on the perfect cell, with the atoms held. Those are the states that were stable in r²SCAN or might become so, with any other spin that lay lowest in PBEsol but that neither of the two could hold, and the hybrid hasn't tested any other charge. The valence-band top is the perfect cell's highest level, moved by r²SCAN's step from its k-point to the true top, and the gap of 6.7 eV is DD-RSH-CAM's by our DFT code. DD-RSH-CAM's share of exact exchange falls from 100% at short range to 25% at long range, which is the inverse of the crystal's electronic permittivity, and is half way between at 0.4 Å.", "The study in r²SCAN has these doubts. At a charge of +2 the electron settles on La, whose empty 4f levels r²SCAN puts too low, so that charge's energy and levels aren't settled. At a charge of −1 the electron settles on La, whose empty 4f levels r²SCAN puts too low, so that charge's energy and levels aren't settled. At a charge of −2 the electron settles on La, whose empty 4f levels r²SCAN puts too low, so that charge's energy and levels aren't settled. Whether a charge more negative than +2 is stable isn't known, since that turns on an energy that this method can't give. The hybrid ran only on its structures, so a level beside a charge of +2, −1 and −2 isn't settled here either.", "As the Fermi level rises through the gap, the defect's charge seems to go from +3 to +2, then +1, then 0, then −1, then −2. (+3/+2) isn't settled, and came out 4.90 eV above the valence-band top and 1.81 eV below the conduction-band bottom. (+2/+1) isn't settled, and came out 5.43 eV above the valence-band top and 1.27 eV below the conduction-band bottom. (+1/0) isn't settled, and came out 5.91 eV above the valence-band top and 0.79 eV below the conduction-band bottom. (0/−1) isn't settled, and came out 6.04 eV above the valence-band top and 0.66 eV below the conduction-band bottom. (−1/−2) isn't settled, and came out 6.14 eV above the valence-band top and 0.56 eV below the conduction-band bottom.", "Counting from the valence-band top, the study from r²SCAN's energies, in HSE06's gap of 5.4 eV, has (+3/+2) at 3.87 eV; (+2/+1) unsettled at 4.44 eV; (+1/0) at 4.82 eV; (0/−1) at 4.96 eV; (−1/−2) at 5.09 eV. That puts (+3/+2) 1.51 eV, (+1/0) 0.57 eV, (0/−1) 0.42 eV and (−1/−2) 0.30 eV below HSE06's conduction-band bottom. That study's energy at a charge of +2 isn't plain r²SCAN's, whose self-interaction tends to spread a carrier. The trapped electron's energy is taken from its orbital, as calculated in the same structure without that carrier. Not all of that study's levels are settled.", "At a charge of +3, it has 6 O at 2.32 to 2.48 Å. At a charge of +2, with one unpaired electron and 56% of the atoms' spin on one Y, it has 6 O at 2.31 to 2.52 Å, and one Y atom has moved 0.7 Å away from it. At a charge of +1, it has 6 O at 2.32 to 2.56 Å, and one Y atom has moved 0.9 Å away from it. At a charge of 0, with one unpaired electron and 43% of the atoms' spin on one La, it has 6 O at 2.39 to 2.58 Å, and one Y atom has moved 0.8 Å away from it. At a charge of −1, with two unpaired electrons and 45% of the atoms' spin on one La, it has 6 O at 2.48 to 2.59 Å and 1 Y at 2.98 Å, and one Y atom has moved 0.7 Å away from it.", "With self-interaction taken out, the study in r²SCAN traps an electron 1.51 eV from the conduction-band bottom, at a charge of +2. Methods can differ by half an eV or more on such a carrier, even on one structure.", "In r²SCAN another spin lay about as low at a charge of +1 and 0. The hybrid may not have been run with that spin, so such a charge may be more stable than it seems here.", "The remaining notes are on the crystal's structure and ground state.", "Learned potentials relaxed some other structures of this formula and put them higher, and DFT didn't calculate them, so one may still be lower."]}, "run_times": {"this_property": ["Our DFT code, r²SCAN DFPT permittivity and Born charges with their ground state (20 atoms, 32 k-points, further k-points of its own for the field's response): 14 s on 16 vCPUs (AMD EPYC).", "Our DFT code, RPA@r²SCAN dielectric matrix at one q-point with its ground state (20 atoms, 4 k-points, 1,461 empty bands, 150 eV screening cutoff): 40 s on 16 vCPUs (Intel Xeon).", "Our DFT code, DD-RSH-CAM single point (20 atoms, 3×3×3 k-mesh): 41 s on 16 vCPUs (AMD EPYC).", "Our DFT code, DD-RSH-CAM's screened stand-in single point with band energies (20 atoms, 3×3×3 k-mesh, bands at 1 k-point): 72 s on 16 vCPUs (AMD EPYC).", "Our DFT code, r²SCAN single point (20 atoms, 32 k-points): 11 s on 4 vCPUs (Intel Xeon 6975P-C).", "Our DFT code, HSE06 single point with band energies (20 atoms, 3×3×3 k-mesh, bands at 1 k-point): 72 s on 16 vCPUs (AMD EPYC).", "Our DFT code, r²SCAN single point with band energies (20 atoms, 54 k-points, bands at 4 k-points): 6 s on 16 vCPUs (AMD EPYC).", "Our DFT code, r²SCAN DFPT Γ-point phonons, permittivity and Born charges with their ground state (20 atoms, 32 k-points, further k-points of its own for the field's response): 32 s on 16 vCPUs (AMD EPYC).", "pydefect, finite-size charge corrections, 47 runs: 2 to 5 s each on 4 vCPUs (AMD EPYC), summing to 1.9 min.", "Its runs, timed or not, include those on the perfect crystal, and the semilocal search for the defect's structures."]}}